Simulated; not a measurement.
{"formula": "NaTlAg2Te2", "space_group": "P-3m1", "property": "relaxed structure and formation energy", "method": {"name": "r²SCAN+rVV10", "program": "our DFT code"}, "notes": ["A learned potential took the relaxation's first steps, and DFT finished it. No distortion of lower symmetry was looked for, except any that an order of spins or orbitals brings, so the crystal may be unstable against one.", "The values with spin–orbit coupling rest on a further run, with no atom moved. All the others leave it out. In our tests on six compounds, our DFT code and VASP differed by 0.01 eV per atom on average in the coupling's effect on the formation energy.", "The hull is built from a list of measured and predicted phases of these elements, in the same method. Most of those were relaxed by a learned potential and then loosely by DFT, which in a few left the potential's cell as it was.", "In our tests the cohesive energies of 22 transition metals missed by 0.4 eV per atom on average, and a compound carries its elements' errors in proportion.", "Without spin–orbit coupling, which lowers free atoms of Tl, Pb, Bi and Po, the cohesive energy is too high.", "The formation energy is relative to bcc Na, hcp Tl, fcc Ag and trigonal Te.", "Our list of phases has no other structure of this formula, so none was compared.", "Its two gaps alone don't show whether spin–orbit coupling has inverted the bands.", "r²SCAN+rVV10 puts Cu's and Ag's filled d levels too high, so such a compound's gap is typically 0.6 to 1.1 eV too narrow, and can close.", "With spin–orbit coupling a gap in r²SCAN+rVV10 is usually too narrow, unless the bands are inverted, so it needn't be nearer the real one than the gap without."], "caution": "Some of these results are doubtful; see the notes after them.", "values": {"formation_energy_eV_per_atom": -0.409, "energy_above_hull_meV_per_atom": 32, "cohesive_energy_eV_per_atom": 2.88, "band_gap_eV": 0.67, "gap_is_direct": false, "least_direct_gap_eV": 0.69, "density_g_per_cm3": 7.07, "volume_Å3_per_atom": 27.35, "magnetic_order": "none", "formation_energy_with_spin_orbit_eV_per_atom": -0.382, "band_gap_with_spin_orbit_eV": 0.45, "least_direct_gap_with_spin_orbit_eV": 0.47, "dimensions_of_bonding": 3, "is_polar": false, "nearest_neighbours_Å": {"Ag–Te": 2.75, "Na–Te": 3.35, "Tl–Ag": 3.55}, "neighbours": {"Na": "6 Te at 3.35 Å and 6 Ag at 3.36 Å [NaTe₆ octahedron]", "Tl": "6 Ag at 3.55 Å and 6 Te at 3.56 Å [TlTe₆ octahedron, angles 84 to 96°]", "Ag": "3 Te at 2.75 Å, 3 Na at 3.36 Å and 3 Tl at 3.55 Å [AgTe₃ trigonal plane]", "Te": "3 Ag at 2.75 Å, 3 Na at 3.35 Å and 3 Tl at 3.56 Å"}, "lowest_mixture_of_other_formulas": [{"formula": "NaAgTe", "space_group": "P4/nmm", "share_of_atoms": 0.5, "formation_energy_eV_per_atom": -0.638, "structure_is_by_analogy": true}, {"formula": "TlAgTe", "space_group": "Pnma", "share_of_atoms": 0.5, "formation_energy_eV_per_atom": -0.243, "structure_is_from": "the Materials Project"}], "energy_above_that_mixture_meV_per_atom": 32}, "structure": {"cell": {"a": 4.767, "c": 8.337}, "sites": [["Na", "1a", 0, 0, 0], ["Tl", "1b", 0, 0, 0.5], ["Ag", "2d", "1/3", "2/3", 0.2318], ["Te", "2d", "1/3", "2/3", 0.7703]], "relaxed_in": "r²SCAN+rVV10", "before_relaxation": {"source": "a calculated one from the Alexandria database", "space_group": "P-3m1", "cell": {"a": 4.803, "c": 8.719}, "sites": [["Na", "1a", 0, 0, 0], ["Tl", "1b", 0, 0, 0.5], ["Ag", "2d", "1/3", "2/3", 0.2231], ["Te", "2d", "1/3", "2/3", 0.768]]}}, "notes_on_the_results": {"notes": ["With a gap as narrow as this crystal's, r²SCAN+rVV10 can put the wrong valley lowest, as it does in Ge.", "Through its 6 Te, Na shares faces with 2 Tl, edges with 6 Na and 6 Ag, and corners with 12 Tl and 6 Ag. Through its 6 Te, Tl shares faces with 2 Na, edges with 6 Tl and 6 Ag, and corners with 12 Na and 6 Ag. Through its 3 Te, Ag shares edges with 3 Na and 3 Tl, and corners with 3 Na, 3 Tl and 6 Ag (Ag–Te–Ag 120°).", "No moments survive from a start with parallel spins.", "The band gap is indirect, from Γ to A. The least direct gap lies at A."], "on_the_method": {"known_error": "On compounds with a large volume per atom in our tests, it missed measured formation enthalpies by 0.06 eV per atom and volumes by 1.7% on average. Its competing phases and elements may have used any of our builds. Put on one zero, their energies agreed within 0.13 meV per atom in nine of ten, but about one magnetic run in fifty ended in another state."}}, "run_times": {"relaxation_and_ground_state": ["The learned potential PET-MAD, first guess at the structure, which DFT may not use (6 atoms): 11 s on 4 vCPUs (AMD EPYC).", "Our DFT code, r²SCAN+rVV10 single point, 3 runs (6 atoms): from 7 s (81 k-points) to 11 s (288 k-points) on 4 vCPUs (Intel Xeon), summing to 29 s.", "Our DFT code, r²SCAN+rVV10 relaxation (6 atoms, 144 k-points, 9 steps): 31 s on 4 vCPUs (Intel Xeon).", "Our DFT code, r²SCAN+rVV10 relaxation (6 atoms, 288 k-points, 5 steps): 13 s on 16 vCPUs (Intel Xeon).", "Our DFT code, r²SCAN+rVV10 single point with band energies, 2 runs (6 atoms, 196 k-points): 10 s (bands at 18 k-points) and 22 s (bands at 125 k-points) on 4 vCPUs (Intel Xeon).", "Our DFT code, r²SCAN+rVV10+SOC single point with band energies (6 atoms, 81 k-points, bands at 9 k-points): 16 s on 4 vCPUs (Intel Xeon).", "Our DFT code, r²SCAN+rVV10+SOC single point with band energies (6 atoms, 81 k-points, with a search for the band edges over many further k-points): 7 s on 16 vCPUs (Intel Xeon).", "Together these used 13 vCPU-minutes."]}}